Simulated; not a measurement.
{"formula": "Pb2ThF8", "space_group": "C2/m", "property": "refractive index and optical absorption", "method": {"name": "r²SCAN+rVV10 by independent particles, moved to HSE06's gap, without excitons, local fields, phonons or spin–orbit coupling", "program": "dft", "known_error": "In our tests on 54 crystals with direct gaps over 1.2 eV, it missed the refractive index measured below the gap by 3% on average, while Abbe numbers were about a quarter too high, and absorption near the edge was often only half the measured."}, "notes": ["Local fields would lower the index and the absorption most for light polarised perpendicular to its layers. In our tests on four layered semiconductors, that index less the one within the layers was 0.2 to 0.6 too high, so a large birefringence may be half the real one, and a small one many times too small or of the wrong sign. If p, d or f levels of Pb form a band edge, spin–orbit coupling mixes them, which can shrink the spread between polarisations.", "The onsets share the error of HSE06's gap. In our tests on ten halides of Tl or Pb, HSE06 without spin–orbit coupling missed the measured gap by 0.3 eV on average, either way.", "In our tests on five halides of Tl or Pb, HSE06's gap with the coupling was 0.4 to 1.0 eV narrower than the measured one.", "Coordinates of k are in the reciprocal axes of the conventional cell.", "The remaining notes are on the crystal's structure and ground state.", "Without spin–orbit coupling, the gap in r²SCAN+rVV10 of a halide of Tl or Pb is typically about 10% too narrow.", "With spin–orbit coupling a gap in r²SCAN+rVV10 is usually too narrow, so it needn't be nearer the real one than the gap without."], "caution": "Some of these results are doubtful; see the notes after them.", "structure": {"cell": {"a": 14.52, "b": 4.099, "c": 5.787, "beta": 111.51}, "sites": [["Pb", "4i", 0.3162, 0, 0.3239], ["Th", "2a", 0, 0, 0], ["F", "4i", 0.0967, 0, 0.4104], ["F", "4i", 0.1501, 0, 0.9509], ["F", "4i", 0.2914, 0, 0.7032], ["F", "4i", 0.4823, 0, 0.1962]], "relaxed_in": "r²SCAN+rVV10", "starting_structure": "a calculated one from the Alexandria database"}, "values": {"refractive_index_at_long_wavelengths": 1.76, "electronic_permittivity": 3.1, "refractive_index_at_589_nm": 1.78, "refractive_index_at_589_nm_by_polarisation": {"nearly perpendicular to the bc plane": 1.77, "along b": 1.78, "at 3° from c": 1.8}, "birefringence_at_long_wavelengths": 0.022, "birefringence_at_589_nm": 0.023, "abbe_number": 50, "onset_of_direct_absorption_at_1_per_μm_eV": 6.69, "onset_above_band_gap_eV": 0.17, "onset_of_direct_absorption_at_10_per_μm_eV": 7.03, "direct_absorption_at_589_nm_per_μm": 0, "efficiency_of_an_ideal_solar_cell_0.5_μm_thick_by_direct_absorption_percent": 0.0}, "ground_state": {"method": "r²SCAN+rVV10", "program": "dft", "energy_above_hull_meV_per_atom": 38, "magnetic_order": "none"}, "notes_on_the_results": {"notes": ["Every transition is moved up by 0.96 eV, which makes the least direct gap 6.69 eV, as in HSE06. The band gap in HSE06 is 6.52 eV, and without phonons nothing is absorbed between the two.", "The transition across r²SCAN+rVV10's least direct gap, at a point near k = (1.3, 0, −0.41), is allowed: its Kane energy 2|p|²/m is 1.36 eV, as a mean over polarisations.", "Some polarisation reaches 1 per μm at 6.69 eV, and at 6.82 eV all of them do, a spread of 0.13 eV. The first polarisation lies at 30° from c and the last at 49° from a, 87° apart.", "Up to 14 eV, the mean ε₂, smoothed by 0.1 eV, has peaks of 4.2 at 7.5 eV, 4.8 at 8.9 eV, 5.8 at 9.6 eV and 3.1 at 11.4 eV.", "Spin–orbit coupling, which is left out, narrows the least direct gap by 0.46 eV, and may move the onsets by as much.", "The remaining notes are on the crystal's structure and ground state.", "The crystal lies 38 meV per atom above another structure of this formula, one from our own calculations in space group P-1."]}, "run_times": {"this_property": ["HSE06 single point with band energies (11 atoms, 36 k-points, bands at 8 k-points): 13 s on 16 vCPUs (Intel Xeon).", "r²SCAN+rVV10 single point with independent-particle optics (11 atoms, 135 k-points, 97 bands, k·p interpolation between the k-points): 88 s on 4 vCPUs (Intel Xeon).", "r²SCAN+rVV10 single point with independent-particle optics (11 atoms, 135 k-points, 1 k-point for the optics, 36 empty bands): 31 s on 4 vCPUs (Intel Xeon).", "Together these used 11 vCPU-minutes."]}}